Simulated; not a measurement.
{"formula": "KSF5", "space_group": "Pnma", "property": "band gap", "method": {"name": "HSE06, without phonons or spin–orbit coupling, but for the values that name the coupling", "program": "dft"}, "caution": "The crystal's structure or ground state is in some doubt; see the notes after the results.", "values": {"band_gap_eV": 6.58, "gap_type": "direct", "valence_top_at": "Γ", "conduction_bottom_at": "Γ", "least_direct_gap_eV": 6.58, "band_gap_with_spin_orbit_eV": 6.58}, "structure": {"cell": {"a": 9.641, "b": 5.871, "c": 7.379}, "sites": [["K", "4c", 0.1562, 0.25, 0.1494], ["S", "4c", 0.0949, 0.25, 0.651], ["F", "4c", 0.2528, 0.25, 0.7195], ["F", "8d", 0.0715, 0.0369, 0.8179], ["F", "8d", 0.1504, 0.0427, 0.4984]], "relaxed_in": "r²SCAN", "starting_structure": "a guess, made by putting other elements into another crystal's structure, and relaxing or resizing it with learned potentials"}, "ground_state": {"method": "r²SCAN", "program": "dft", "energy_above_hull_meV_per_atom": 0, "band_gap_eV": 5.39, "magnetic_order": "none"}, "notes_on_the_results": {"notes": ["Spin–orbit coupling doesn't change the gap in r²SCAN on this structure, and so is taken not to change HSE06's.", "The remaining notes are on the crystal's structure and ground state.", "Learned potentials relaxed some other structures of this formula and put them higher, and DFT didn't calculate them, so one may still be lower."], "on_the_method": {"known_error": "In our tests on 19 halides to which it gave over 6 eV, HSE06 was 2 eV narrower than the measured gap on average."}}, "run_times": {"this_property": ["HSE06 single point with band energies (28 atoms, 18 k-points, bands at 6 k-points): 43 s on 16 vCPUs (Intel Xeon).", "r²SCAN+SOC single point with band energies (28 atoms, 24 k-points, with a search for the band edges over many further k-points): 24 s on 16 vCPUs (Intel Xeon).", "Together these used 18 vCPU-minutes.", "Of these, the runs added for a study of the band edges with spin–orbit coupling (methods run: r²SCAN+SOC) used 6.4 vCPU-minutes.", "A calculation may also rest on runs that weren't added for it."]}}